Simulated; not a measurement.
{"title": "Li dissolved in RhAl", "series": ["Guests in RhAl, on the Al site", "Guests in RhAl, on the Rh site", "Li in intermetallic compounds, on a host atom's site"], "method": "Plane-wave PAW DFT in our DFT code, in a neutral periodic cell of the ideal crystal, of fixed size, at 0 K, with no zero-point energy or spin–orbit coupling. The learned potential PET-OMat-S 1.0 proposed starting structures, and gives none of the values. r²SCAN relaxed them with quicker settings: a 2×2×2 k-mesh, a smearing of 0.2 eV, coarser grids, larger cores for a host's late metals, and plane waves that fade out around 390 eV. r²SCAN's energies are single points at those structures, on a 8×8×8 mesh (interpolated from a coarser one) with that cutoff at 450 eV and a search for lower electronic and magnetic states, and are extrapolated from a smearing of 0.1 eV to none. PBEsol, RPBE and optB86b-vdW gave single points on the coarse mesh, with spin only where r²SCAN has moments and with those structures stretched to each one's own lattice, and take r²SCAN's correction for the mesh.", "definitions": "A solution energy is that of putting one guest atom in the crystal, and is positive where that costs energy. The guest comes from body-centred cubic Li. A removed host atom goes to a reservoir at either of two limits. Each is where the host meets that pure element (face-centred cubic Rh; face-centred cubic Al) or, if that comes first, where the other element's vacancies cost nothing. Each method has its own limits, which are named as in r²SCAN. These are outer bounds, which ignore antisites, the host's other compounds and any that the guest would form. A relaxation volume is by how much the defect would swell a free crystal, from the cell's pressure. The strain energy is roughly what that swelling would take off the solution energy, and hasn't been taken off. A route's highest saddle includes the making of any vacancy, and so is its activation energy in equilibrium, along its easiest direction. Routes and sites that aren't listed aren't compared, and may be lower.", "known_errors": "These solution energies haven't been checked against measurements. In compounds, activation energies were on average 51% off the measured ones, and 9 of 10 were too high. That misses our mark for the values. In tests, a final mesh 1.6 times as dense moved 9 solution energies by 0.03 eV on average (0.9% of their size, and 0.06 eV at most). Cells of twice the size moved 15 solution energies by 0.05 eV on average (1.4% of their size, and 0.19 eV at most). VASP in our DFT code's place moved 9 solution energies by 0.01 eV on average (0.3% of their size, and 0.03 eV at most).", "doubts": ["Some of these results are doubtful; see the notes after them."], "host": {"name": "RhAl", "structure": "CsCl type", "space_group": "Pm-3m (221)", "r²SCAN lattice constants, Å": [2.979, 2.979, 2.979], "r²SCAN bulk modulus, GPa": 213, "supercell": "108 sites, at least 12.64 Å from their images", "formation energy, eV per atom": {"r²SCAN": -1.16, "PBEsol": -1.09, "RPBE": -1.06, "optB86b-vdW": -1.07}, "r²SCAN mean Bader charges, e": {"Rh": -2.15, "Al": 2.15}, "r²SCAN chemical potentials, in eV from the pure elements'": {"Rh-rich (where Al vacancies cost nothing)": {"Rh": -0.2, "Al": -2.13}, "Al-rich (where Rh vacancies cost nothing)": {"Rh": -1.98, "Al": -0.34}}}, "sites": {"on the Rh site": {"solution energy, eV": {"against pure Rh": {"r²SCAN": 1.75, "PBEsol": 1.63, "RPBE": 1.61, "optB86b-vdW": 1.61}, "Rh-rich (where Al vacancies cost nothing)": {"r²SCAN": 1.55, "PBEsol": 1.63, "RPBE": 1.37, "optB86b-vdW": 1.49}, "Al-rich (where Rh vacancies cost nothing)": {"r²SCAN": -0.23, "PBEsol": -0.3, "RPBE": -0.21, "optB86b-vdW": -0.24}}, "agreement": "r²SCAN, PBEsol, RPBE and optB86b-vdW put its value against pure Rh from 1.61 to 1.75 eV, a spread of 8% of r²SCAN's value.", "in r²SCAN": {"guest's nearest atoms' distances, Å": {"Al": [2.57, 2.57, 2.57, 2.57, 2.57, 2.57, 2.57, 2.57], "Rh": [2.98, 2.98, 2.98, 2.98, 2.98, 2.98]}, "guest's Bader charge, e": 0.82, "guest's Bader volume, Å³": 2.9, "guest's moment, μB": 0.0, "relaxation volume, Å³": 0.3, "those distances in the perfect crystal, Å": {"Al": [2.58, 2.58, 2.58, 2.58, 2.58, 2.58, 2.58, 2.58], "Rh": [2.98, 2.98, 2.98, 2.98, 2.98, 2.98]}, "guest's distance from the site, Å": 0.0, "largest move of a host atom, Å": 0.01, "strain energy of the fixed cell, eV": 0.0, "atoms around the guest (x y z from it, Å)": "Al -1.48 1.48 -1.48; Al -1.48 -1.48 -1.48; Al -1.48 1.48 1.48; Al -1.48 -1.48 1.48; Al 1.49 -1.48 -1.48; Al 1.49 1.48 -1.48; Al 1.48 -1.48 1.48; Al 1.48 1.48 1.48; Rh 0.00 0.00 -2.98; Rh 0.00 0.00 2.98; Rh 0.00 2.98 0.00; Rh -2.98 0.00 0.00; Rh 0.00 -2.98 0.00; Rh 2.98 0.00 0.00"}}, "on the Al site": {"solution energy, eV": {"against pure Al": {"r²SCAN": 0.51, "PBEsol": 0.54, "RPBE": 0.41, "optB86b-vdW": 0.41}, "Rh-rich (where Al vacancies cost nothing)": {"r²SCAN": -1.61, "PBEsol": -1.63, "RPBE": -1.48, "optB86b-vdW": -1.61}, "Al-rich (where Rh vacancies cost nothing)": {"r²SCAN": 0.17, "PBEsol": 0.3, "RPBE": 0.11, "optB86b-vdW": 0.12}}, "agreement": "r²SCAN, PBEsol, RPBE and optB86b-vdW put its value against pure Al from 0.41 to 0.54 eV, a spread of 25% of r²SCAN's value.", "in r²SCAN": {"guest's nearest atoms' distances, Å": {"Rh": [2.61, 2.61, 2.61, 2.61, 2.61, 2.61, 2.61, 2.61], "Al": [2.94, 2.94, 2.94, 2.94, 2.94, 2.94]}, "guest's Bader charge, e": 0.84, "guest's Bader volume, Å³": 2.8, "guest's moment, μB": 0.0, "relaxation volume, Å³": -2.7, "those distances in the perfect crystal, Å": {"Rh": [2.58, 2.58, 2.58, 2.58, 2.58, 2.58, 2.58, 2.58], "Al": [2.98, 2.98, 2.98, 2.98, 2.98, 2.98]}, "guest's distance from the site, Å": 0.0, "largest move of a host atom, Å": 0.04, "strain energy of the fixed cell, eV": 0.0, "atoms around the guest (x y z from it, Å)": "Rh -1.50 1.50 1.50; Rh -1.51 -1.50 1.50; Rh 1.50 -1.51 1.50; Rh -1.51 -1.50 -1.51; Rh 1.51 1.50 -1.51; Rh 1.50 -1.51 -1.50; Rh -1.50 1.51 -1.51; Rh 1.50 1.50 1.51; Al 0.00 0.00 2.94; Al 2.94 0.00 0.00; Al 0.00 -2.94 0.00; Al 0.00 0.00 -2.94; Al 0.00 2.94 0.00; Al -2.94 0.00 0.00"}}}, "compared": {"Rh-rich (where Al vacancies cost nothing)": {"lowest of these sites": {"r²SCAN": "Al site", "PBEsol": "Al site", "RPBE": "Al site", "optB86b-vdW": "Al site"}, "each route's highest saddle over the guest on its lowest site, eV": {"by Rh vacancies": {"r²SCAN": 8.45, "PBEsol": 8.65, "RPBE": 7.55, "optB86b-vdW": 8.11}, "by Al vacancies": {"r²SCAN": 2.49, "PBEsol": 2.46, "RPBE": 2.2, "optB86b-vdW": 2.26}}, "lowest of these routes": {"r²SCAN": "by Al vacancies", "PBEsol": "by Al vacancies", "RPBE": "by Al vacancies", "optB86b-vdW": "by Al vacancies"}}, "Al-rich (where Rh vacancies cost nothing)": {"lowest of these sites": {"r²SCAN": "Rh site", "PBEsol": "Rh site", "RPBE": "Rh site", "optB86b-vdW": "Rh site"}, "each route's highest saddle over the guest on its lowest site, or in a pair with a vacancy where that lies lower, eV": {"by Rh vacancies": {"r²SCAN": 3.57, "PBEsol": 3.51, "RPBE": 3.17, "optB86b-vdW": 3.33}, "by Al vacancies": {"r²SCAN": 4.74, "PBEsol": 5.06, "RPBE": 4.16, "optB86b-vdW": 4.41}}, "such a pair's depth under the lowest site, with its vacancy paid for and with no clusters, eV": {"on Rh sites": {"r²SCAN": 0.07, "PBEsol": 0.06, "RPBE": 0.06, "optB86b-vdW": 0.06}}, "lowest of these routes": {"r²SCAN": "by Rh vacancies", "PBEsol": "by Rh vacancies", "RPBE": "by Rh vacancies", "optB86b-vdW": "by Rh vacancies"}}}, "notes_on_the_results": {"doubts": ["In r²SCAN the guest and a vacancy on the Al sites still repel by 0.22 eV when 5.16 Å apart. If that comes from the cell's size, that site's solution, binding and activation energies are off by up to as much.", "The route by Rh vacancies has doubts, which its own record lists.", "The route by Al vacancies has doubts, which its own record lists."]}, "run_times": ["r²SCAN relaxation of the perfect supercell, in our DFT code (108 atoms): 87 s on 16 vCPUs (AMD EPYC).", "r²SCAN single points at the full cutoff, on the fine mesh with a search for lower electronic states, and on the coarse mesh, in our DFT code, 3 runs (108 atoms): 44 to 48 s each on one H100.", "single points in PBEsol, RPBE, optB86b-vdW, in our DFT code, 3 runs (108 atoms): 10 to 18 s each on one H100.", "relaxations of a reference crystal or molecule in each functional, in our DFT code, 8 runs (1 to 2 atoms): 5 to 16 s each on 8 vCPUs (AMD EPYC, Intel Xeon).", "a search for single sites' forms with the learned potential PET-OMat-S 1.0, which only proposes structures, 2 runs (108 atoms): 32 to 49 s each on 4 vCPUs (AMD EPYC, Intel Xeon).", "r²SCAN relaxations of one site, in our DFT code, 2 runs (108 atoms): 45 to 50 s each on 8 vCPUs (AMD EPYC 9755)."]}